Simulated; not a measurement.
{"formula": "Pd", "space_group": "Fm-3m", "property": "the elastic constants, and the bulk, shear and Young's moduli", "method": {"name": "small strains, starting from the crystal as relaxed in revTPSS", "program": "VASP 6.6.1", "run_in": "revTPSS", "as_run": ["VASP strained the relaxed crystal, in revTPSS."], "in_general": "The cell is strained slightly along each independent direction, its atoms are relaxed, and the elastic constants are read from the stresses, in the ground state's own method and magnetic order. The moduli are Hill's means for a dense polycrystal at 0 K. They say how a perfect crystal gives at first, and nothing of when it yields or breaks. Our DFT code, VASP or ABINIT gives the forces and stresses, and our own scripts fit the constants to them. Outside our DFT code they also relax the atoms, and they correct VASP's stress for its cutoff."}, "notes": ["VASP strained the relaxed crystal, in revTPSS."], "caution": "Some of these results are doubtful; see the notes after them.", "values": {"bulk_modulus_in_GPa": 203, "shear_modulus_in_GPa": 58, "Young's_modulus_in_GPa": 159}, "structure": {"cell": {"a": 3.879}, "sites": [["Pd", "4a", 0, 0, 0]], "relaxed_in": "revTPSS", "starting_structure": "a measured one from the Crystallography Open Database"}, "notes_on_the_results": {"notes": ["Elastic constants in GPa (atoms relaxed under strains of about 2%): C₁₁ = 242, C₁₂ = 183, C₄₄ = 91.8.", "A polycrystal, by Hill's mean: bulk modulus 203 GPa, shear modulus 58.1 GPa, Young's modulus 159 GPa, Poisson's ratio 0.37. The crystal is so anisotropic that the mean is only a rough guide, since Reuss's and Voigt's bounds put the shear modulus between 49.4 and 66.7 GPa."]}, "run_times": {"this_calculation": ["The learned potential PET-OMat, finite-difference Hessian to precondition DFT's relaxation, 3 runs (1 atom): 1 s each on 4 vCPUs (AMD EPYC), summing to 3 s.", "VASP, revTPSS relaxation in a fixed cell for the elastic constants (1 atom, 30×30×30 k-mesh, spin-polarised, 1 step): 5.5 min on 32 vCPUs (Intel Xeon).", "VASP, revTPSS relaxation in a fixed cell for the elastic constants, 2 runs (1 atom, 30×30×30 k-mesh, spin-polarised, 1 step): 69 s to 7.6 min each on 16 vCPUs (AMD EPYC).", "Together these used 5.3 vCPU-hours."]}}